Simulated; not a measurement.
{"formula": "MnCrF5", "space_group": "C2/c", "property": "electronic permittivity and Born charges", "method": {"name": "HSE06 perturbation theory, with the ions held, on the structure from r²SCAN+U (U = 1.7 eV on Mn and 1 eV on Cr), in its magnetic order", "program": "dft", "known_error": "In our tests of HSE06 on 15 magnetic insulators, beside four in which it gave no value or didn't finish, the electronic permittivity was typically 6% from the measured one, and no crystal's mean error was much over 10%, except in two compounds of Eu, whose values were 20 and 51% too high."}, "notes": ["The indices and the reflectance, at normal incidence, hold well below the gap and above the vibrations, and the polarisability is by Clausius and Mossotti's relation. A single permittivity is a mean over directions, and the single index and the reflectance follow from the mean electronic permittivity. The principal indices are listed lowest first, and the birefringence is their spread.", "Tensors have x along a and y in the plane of a and b, and a Born tensor is that of the atom at its site's listed position, with a row for each direction of the field. An element's sites are numbered in the structure's order.", "The structure's stability wasn't tested in HSE06.", "The remaining notes are on the crystal's structure and ground state.", "In our tests on five chlorides and bromides, the gap in r²SCAN with a U was up to 1.5 eV too narrow. We have tested no fluoride, whose gap may be several eV too narrow.", "r²SCAN+U can choose the wrong magnetic order, or give one to a crystal that really has none."], "caution": "The crystal's structure or ground state is in some doubt; see the notes after the results.", "structure": {"cell": {"a": 8.627, "b": 6.291, "c": 7.382, "beta": 115.37}, "sites": [["Mn", "4e", 0, 0.4632, 0.25], ["Cr", "4a", 0, 0, 0], ["F", "4e", 0, 0.0905, 0.25], ["F", "8f", 0.0193, 0.2989, 0.9673], ["F", "8f", 0.2406, 0.0339, 0.628]], "relaxed_in": "r²SCAN+U (U = 1.7 eV on Mn and 1 eV on Cr)", "starting_structure": "a measured one from the Crystallography Open Database"}, "values": {"electronic_permittivity": 2.42, "refractive_index": 1.56, "principal_refractive_indices": [1.515, 1.551, 1.598], "birefringence": 0.083, "reflectance_below_the_gap": 0.047, "electronic_polarisability_Å3_per_formula_unit": 6.94, "electronic_permittivity_tensor": [[2.5, 0, 0.1], [0, 2.41, 0], [0.1, 0, 2.34]], "born_charges_e": [{"site": "Mn", "mean": 2.52, "tensor": [[2.63, 0, 0.09], [0, 2.5, 0], [0.12, 0, 2.43]]}, {"site": "Cr", "mean": 3.29, "tensor": [[3.36, -0.25, 0.16], [-0.09, 3.3, 0.16], [0.12, 0.19, 3.21]]}, {"site": "F1", "mean": -1.16, "tensor": [[-0.77, 0, 0.63], [0, -0.89, 0], [0.63, 0, -1.8]]}, {"site": "F2", "mean": -1.17, "tensor": [[-0.69, -0.16, 0.19], [-0.11, -1.83, 0.15], [0.2, 0.22, -1.0]]}, {"site": "F3", "mean": -1.16, "tensor": [[-1.92, -0.14, -0.63], [-0.07, -0.62, -0.03], [-0.63, -0.05, -0.92]]}]}, "ground_state": {"method": "r²SCAN+U", "program": "dft", "energy_above_hull_meV_per_atom": 15, "magnetic_order": "ferromagnetic", "kind_of_order_is_decided_in_this_method": false}, "notes_on_the_results": {"notes": ["The remaining notes are on the crystal's structure and ground state.", "The magnetic order is undecided, since the lowest states are too close to rank with confidence.", "The gap depends on the order: in r²SCAN+U and on the same k-points, another state, with opposed spins and no net moment, has a gap that is 0.49 eV wider."]}, "run_times": {"this_property": ["HSE06 single point (14 atoms, 30 k-points, spin-polarised): 21 s on 16 vCPUs (AMD EPYC).", "HSE06 DFPT permittivity and Born charges with their ground state (14 atoms, 30 k-points, spin-polarised): 9.6 min on 16 vCPUs (AMD EPYC).", "Together these used 2.6 vCPU-hours."]}}